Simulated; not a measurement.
{"reaction": "SiH2(NEt2)2 → SiH3(NEt2) + EtN=CHMe", "what": "β-Hydride elimination from NEt2 in bis(diethylamino)silane (BDEAS), in the gas", "ligands": {"NEt2": "diethylamido"}, "about": "Each species is calculated as one uncharged molecule in vacuum, in its lowest form found, whatever its form in a real solid, liquid or vapour. Molecules are chosen to fill series, and some have never been made.", "method": {"program": "The DFT code, in Gaussian basis sets, with all electrons and scalar relativity (X2C).", "structures": "Shapes, conformers and spins were searched with the learned potential OrbMol-v2. The lowest few of each spin were then relaxed in PBE0-D3(BJ), which also gave the harmonic vibrations. That used x2c-TZVPPall on C and H, and the energies' basis on other atoms.", "energies": "Single points on those structures, each with a search for lower electronic states, in x2c-TZVPPall (quadruple zeta from K on) with added diffuse functions, and with no counterpoise correction. Open shells are unrestricted, and so is a singlet where that lowers it. Each species has the spin that is lowest in ωB97M-V, which is the main method. ωB97M(2) is a double hybrid.", "CCSD(T)": "On restricted Hartree–Fock orbitals, in x2c-TZVPPall, plus MP2's change on going to x2c-QZVPPall with added diffuse functions. Hf to Hg instead have cc-pwCVTZ-PP and cc-pwCVQZ-PP, with core potentials. The valence is correlated, with any shells just under it, and the rest is frozen. It isn't extrapolated to a complete basis.", "thermal_terms": "An ideal gas at 1 bar, of rigid rotors with PBE0-D3(BJ)'s unscaled harmonic vibrations. The entropy of modes under about 100 cm⁻¹ is damped by Grimme's formula. Only one conformer counts, so entropies and free energies of floppy molecules are rough. All the methods share these terms, and the spin–orbit shift.", "charges_and_bond_orders": "Intrinsic charges and spin populations come from the DFT code's own form of intrinsic atomic orbitals, and bond orders are Wiberg–Mayer indices in similar orbitals.", "spin_orbit_coupling": "Only degenerate radicals' first-order lowering is counted, from their PBE0 orbitals, or for a free atom from the DFT code's built-in PBE atom."}, "check_against_measurements": "This kind of step is unchecked, as the check had no such case. On 16 measured enthalpies of reductive elimination (of H2, CH4, SiH4 or a halogen, mostly from groups 13 and 14), ωB97M-V is off by a mean of 11 kJ/mol (3.7%), and passes the marks that were set beforehand.", "check_of_the_search": "Of 139 random reactions that were searched again, with 2.5 times the effort and other random starts, 0 of 263 species and 2 of 32 saddles came out over 4 kJ/mol lower. The largest fall in a barrier was 41 kJ/mol (13%). The reaction enthalpies moved by a mean of 0.1 kJ/mol (0.04%). That leaves out 1 whose repeat hadn't ended.", "products_less_reactants": {"enthalpy_at_298_K_kJ_per_mol": {"ωB97M-V": 144.2, "PBE0-D3(BJ)": 149.0, "r²SCAN-D4": 139.9, "ωB97M(2)": 142.1, "CCSD(T)": 140.9}, "agreement": "The 5 values agree on its sign. They span 9 kJ/mol, or 6% of ωB97M-V's.", "its_parts_kJ_per_mol": {"ωB97M-V electronic energy": 161.8, "spin–orbit shift": 0.0, "PBE0-D3(BJ) zero-point energy": -19.1, "heating to 298 K": 1.5}, "PBE0-D3(BJ)_entropy_at_298_K_J_per_mol_K": 197, "ωB97M-V_Gibbs_energy_at_1_bar_kJ_per_mol": {"298 K": 85, "500 K": 43, "700 K": 0}, "D3(BJ)_dispersion's_part_of_PBE0's_value_kJ_per_mol": 22.0}, "barrier": {"path": "One step, in the reactant's spin, in which a hydrogen moves from the ligand's β carbon to the centre, through a four-membered ring. No other mechanism was searched, and one may be faster.", "search": "It's the lowest found in 48 tries with the learned potential OrbMol-v2, refined in PBE0-D3(BJ). It was followed downhill to both sides in PBE0-D3(BJ) too.", "check_against_measurements": "This reaction counts as unchecked, as the check had too few cases like it. A check on 9 measured activation energies (of β-hydride elimination from alkyls of B, Al and Ga, and of the decay of SiH4, Si2H6 and GeH4) missed its marks, as only 5 gave a saddle in PBE0. With ωB97M-V added for such saddles, 9 of the same cases give one, and ωB97M-V is off by a mean of 10 kJ/mol (6.3%), and most on Si2H6, whose saddle lies under its products. Its changes between like molecules are 83% off, and too few are clear for a verdict.", "from_the_separate_reactants_to_the_saddle_without_tunnelling": {"enthalpy_at_298_K_kJ_per_mol": {"ωB97M-V": 296.5, "PBE0-D3(BJ)": 287.8, "r²SCAN-D4": 276.9, "ωB97M(2)": 299.2, "CCSD(T)": 298.8}, "agreement": "The 5 values agree on its sign. They span 22 kJ/mol, or 8% of ωB97M-V's.", "its_parts_kJ_per_mol": {"ωB97M-V electronic energy": 313.1, "spin–orbit shift": 0.0, "PBE0-D3(BJ) zero-point energy": -15.3, "heating to 298 K": -1.3}, "PBE0-D3(BJ)_entropy_at_298_K_J_per_mol_K": -10, "ωB97M-V_Gibbs_energy_at_1_bar_kJ_per_mol": {"298 K": 300, "500 K": 301, "700 K": 302}, "D3(BJ)_dispersion's_part_of_PBE0's_value_kJ_per_mol": -1.9}, "saddle_in_PBE0-D3(BJ)": {"imaginary_wavenumber_cm⁻¹": 689, "breaking": [{"bond": "C–H", "length_Å": 1.934, "order": 0.17}, {"bond": "Si–N", "length_Å": 1.917, "order": 0.5}], "forming": [{"bond": "Si–H", "length_Å": 1.697, "order": 0.46}], "moving_hydrogen's_intrinsic_charge_e": -0.3, "centre's_intrinsic_charge_e": 0.9, "atoms_Å": "Si 0.000 0.000 0.000; H 1.039 0.492 -0.974; H 0.167 1.088 1.047; C -3.118 -1.965 -0.216; C -2.616 -0.671 -0.837; N -1.729 0.079 0.031; C -2.426 0.917 0.993; C -2.872 2.251 0.417; H -2.280 -2.645 -0.046; H -3.610 -1.787 0.742; H -3.834 -2.465 -0.873; H -2.089 -0.903 -1.763; H -3.469 -0.039 -1.108; H -3.294 0.373 1.385; H -1.768 1.103 1.843; H -3.508 2.116 -0.461; H -2.001 2.836 0.114; H -3.436 2.827 1.154; C 0.909 -3.677 0.165; C 1.081 -2.206 0.112; N 0.826 -1.358 1.071; C 0.185 -1.771 2.309; C 0.583 -0.854 3.449; H 0.020 -3.972 0.719; H 1.782 -4.120 0.657; H 0.860 -4.078 -0.846; H 1.675 -1.819 -0.711; H -0.199 -1.326 -1.041; H -0.904 -1.760 2.183; H 0.472 -2.798 2.547; H 1.661 -0.886 3.611; H 0.307 0.176 3.226; H 0.084 -1.160 4.370"}}, "rates": {"method": "Transition-state theory for this one path, with no tunnelling or recrossing. It's capped where the step or its reverse would outrun the collisions of hard spheres 5 Å across. It's the forward rate alone, in the high-pressure limit, so a small molecule at a reactor's pressure can be far slower, and a surface far faster. The rates aren't checked against measurements, and an error of 10 kJ/mol changes one 8-fold at 300 °C. The methods share their entropies, whose error can be tenfold too, and isn't in the spread.", "200 °C": {"log10_of_the_rate_per_s": {"ωB97M-V": -20.2, "PBE0-D3(BJ)": -19.2, "r²SCAN-D4": -18.0, "ωB97M(2)": -20.5, "CCSD(T)": -20.5}, "spread_across_methods_in_powers_of_ten": 2.5, "in_ωB97M-V": {"set_by": "the saddle", "ΔH_kJ_per_mol": 296, "log10_of_the_prefactor_of_exp(−ΔH/RT)_per_s": 12.5}}, "300 °C": {"log10_of_the_rate_per_s": {"ωB97M-V": -14.4, "PBE0-D3(BJ)": -13.6, "r²SCAN-D4": -12.6, "ωB97M(2)": -14.6, "CCSD(T)": -14.6}, "spread_across_methods_in_powers_of_ten": 2.0, "in_ωB97M-V": {"set_by": "the saddle", "ΔH_kJ_per_mol": 296, "log10_of_the_prefactor_of_exp(−ΔH/RT)_per_s": 12.6}}, "400 °C": {"log10_of_the_rate_per_s": {"ωB97M-V": -10.3, "PBE0-D3(BJ)": -9.6, "r²SCAN-D4": -8.7, "ωB97M(2)": -10.5, "CCSD(T)": -10.4}, "spread_across_methods_in_powers_of_ten": 1.7, "in_ωB97M-V": {"set_by": "the saddle", "ΔH_kJ_per_mol": 296, "log10_of_the_prefactor_of_exp(−ΔH/RT)_per_s": 12.7}}}, "species": [{"species": "SiH2(NEt2)2", "name": "bis(diethylamino)silane (BDEAS)", "formula": "C8H22N2Si", "spin": "singlet", "starts_relaxed": {"by the learned potential": 52, "by DFT, until clearly higher": 2}, "in_PBE0-D3(BJ)": {"bonds_to_the_centre": [{"ligand": "H", "count": 2, "distances_Å": {"Si–H": 1.49}, "bond_order": 0.89, "relaxed_force_constant_N_per_m": 271, "ligand's_intrinsic_charge_e": -0.17}, {"ligand": "NEt2", "count": 2, "distances_Å": {"Si–N": 1.713}, "bond_order": 0.87, "relaxed_force_constant_N_per_m": 434, "ligand's_intrinsic_charge_e": -0.34}], "angles_degrees": {"H–Si–H": [111], "H–Si–N": [103, 113], "N–Si–N": [114]}, "centre's_charge_e": {"intrinsic": 1.03, "Bader": 2.95}, "dipole_moment_D": 1.05, "highest_filled_level_eV": -6.03, "orbital_gap_eV": 5.82, "zero_point_energy_kJ_per_mol": 778.3, "entropy_at_298_K_J_per_mol_K": 522, "strongest_harmonic_infrared_bands_[cm⁻¹,km/mol]": [[910, 231], [1062, 138], [1230, 157], [2179, 277], [3122, 179]], "atoms_Å": "Si 0.000 0.000 0.000; H 0.528 0.168 -1.383; H 0.442 1.119 0.882; C -3.096 -1.973 0.169; C -2.506 -0.857 -0.678; N -1.709 0.091 0.076; C -2.436 1.086 0.834; C -3.022 2.205 -0.013; H -2.301 -2.560 0.630; H -3.730 -1.576 0.965; H -3.709 -2.641 -0.441; H -1.877 -1.298 -1.458; H -3.308 -0.331 -1.210; H -3.237 0.604 1.408; H -1.754 1.517 1.572; H -3.709 1.821 -0.769; H -2.229 2.751 -0.527; H -3.578 2.910 0.610; C 0.701 -3.621 -0.845; C 1.429 -2.373 -0.369; N 0.629 -1.520 0.482; C 0.399 -1.985 1.835; C 1.604 -1.835 2.751; H -0.181 -3.351 -1.429; H 0.372 -4.241 -0.009; H 1.353 -4.233 -1.472; H 2.353 -2.665 0.146; H 1.744 -1.790 -1.237; H -0.444 -1.424 2.251; H 0.073 -3.033 1.825; H 2.460 -2.403 2.383; H 1.902 -0.787 2.821; H 1.374 -2.196 3.756"}}, {"species": "SiH3(NEt2)", "name": "(diethylamino)silane", "formula": "C4H13NSi", "spin": "singlet", "starts_relaxed": {"by the learned potential": 32, "by DFT, until clearly higher": 3}, "in_PBE0-D3(BJ)": {"bonds_to_the_centre": [{"ligand": "H", "count": 2, "distances_Å": {"Si–H": 1.486}, "bond_order": 0.94, "relaxed_force_constant_N_per_m": 279, "ligand's_intrinsic_charge_e": -0.14}, {"ligand": "H", "count": 1, "distances_Å": {"Si–H": 1.497}, "bond_order": 0.89, "relaxed_force_constant_N_per_m": 264, "ligand's_intrinsic_charge_e": -0.17}, {"ligand": "NEt2", "count": 1, "distances_Å": {"Si–N": 1.716}, "bond_order": 0.9, "relaxed_force_constant_N_per_m": 422, "ligand's_intrinsic_charge_e": -0.33}], "angles_degrees": {"H–Si–H": [107, 111], "H–Si–N": [108, 116]}, "centre's_charge_e": {"intrinsic": 0.78, "Bader": 2.83}, "dipole_moment_D": 1.19, "highest_filled_level_eV": -6.34, "orbital_gap_eV": 6.12, "zero_point_energy_kJ_per_mol": 431.2, "entropy_at_298_K_J_per_mol_K": 389, "strongest_harmonic_infrared_bands_[cm⁻¹,km/mol]": [[972, 349], [1232, 136], [2149, 175], [2213, 217], [3125, 86]], "atoms_Å": "Si 0.000 0.000 0.000; H 1.128 -0.502 -0.828; H -1.266 -0.701 -0.338; H -0.195 1.442 -0.351; C 2.005 1.199 2.777; C 1.722 -0.152 2.136; N 0.367 -0.321 1.645; C -0.693 -0.312 2.636; C -0.598 -1.451 3.636; H 1.388 1.362 3.662; H 1.808 2.013 2.076; H 3.050 1.262 3.088; H 2.402 -0.301 1.293; H 1.956 -0.949 2.850; H -0.728 0.644 3.178; H -1.646 -0.389 2.105; H -1.461 -1.437 4.306; H -0.575 -2.414 3.122; H 0.296 -1.376 4.257"}}, {"species": "EtN=CHMe", "name": "N-ethylethanimine", "formula": "C4H9N", "smiles": "CC=NCC", "spin": "singlet"}], "run_times": ["search over shapes, conformers and spins, with the learned potential OrbMol-v2, 3 runs (14 to 33 atoms): 39 to 227 s each on 4 vCPUs (AMD EPYC).", "PBE0-D3(BJ) relaxations and vibrations, in the DFT code (33 atoms): 89 s on 16 vCPUs (AMD EPYC).", "single points in four functionals, with PBE0's charges and bond orders, in the DFT code, 2 runs (33 atoms): 88 to 96 s each on 16 vCPUs (AMD EPYC).", "PBE0-D3(BJ) relaxations and vibrations, in the DFT code (19 atoms): 48 s on 8 vCPUs (AMD EPYC).", "single points in four functionals, with PBE0's charges and bond orders, in the DFT code (19 atoms): 47 s on 8 vCPUs (AMD EPYC).", "PBE0-D3(BJ) relaxations and vibrations, in the DFT code (14 atoms): 23 s on 4 vCPUs (AMD EPYC).", "single points in four functionals, with PBE0's charges and bond orders, in the DFT code (14 atoms): 47 s on 4 vCPUs (AMD EPYC).", "CCSD(T) in a triple-zeta basis, and MP2 in a quadruple-zeta one, in the DFT code, 2 runs (33 atoms): 51 s each on one H200.", "CCSD(T) in a triple-zeta basis, and MP2 in a quadruple-zeta one, in the DFT code, 2 runs (14 to 19 atoms): 19 to 98 s each on 16 vCPUs (AMD EPYC).", "search for the saddle point, with the learned potential OrbMol-v2 (33 atoms): 886 s on 4 vCPUs (AMD EPYC).", "PBE0-D3(BJ) saddle search and vibrations, in the DFT code (33 atoms): 252 s on 16 vCPUs (AMD EPYC)."]}